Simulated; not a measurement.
{"material": "amorphous SiO₂/largely crystalline HfO₂ with an oxide layer of 75% Sc and 25% Bi", "family": "dipole layers between amorphous silica and largely crystalline hafnia", "design": {"dopant": "Bi", "codopant": "Sc", "share": 75}, "added_cations_1e14_per_cm2": {"Bi": 1.81, "Sc": 5.44}, "method": "Learned potentials made this structure. NEP89 quenched the two films, and PET-MAD relaxed them, and then, with every mass set to 25 u, melted the middle of the stack at 5000 K, held it at 3200 K for 4.5 ps, cooled it to 1400 K in 9 ps and then to 100 K, and relaxed it. r²SCAN at 500 eV (PAW, Γ point, dipole correction) then relaxed it for up to 12 steps, towards 0.12 eV/Å. Atoms tagged 0 stayed where the potentials put them, and those tagged 2 moved as one body. The undoped stacks' and crystalline oxides' values were calculated beforehand in the DFT code, with the same PAW files. A threshold shift is the vacuum step of a blank, which is the same stack with a layer of HfO₂, less this stack's.", "check_against_measurements": "This method missed its check: for six elements, differences between mean shifts were 0.32 V off, where 0.25 was allowed and predicting no change gives 0.44. That supports a large change's direction, and not its size. The other quantities are unchecked. No measured shift was compared for Bi. Measured with Sc alone, in other stacks: −0.05 V for a whole film of its oxide, with fixed charge taken out (Adachi et al., ECS Transactions 11(4), 157, 2007).", "limits": "There is no silicon channel, gate metal or fixed charge, and the layer was put at the interface by hand. The potentials have no explicit long-range electrostatics. PET-MAD's energies favour large dipoles more than r²SCAN's do, so it probably exaggerates differences between layers. The slab's free faces can set its gap. The melt's height is fixed by an assumed volume for each oxide, which the added thickness mostly repeats.", "note": "This is one small glass. Its step scatters from glass to glass by 0.6 to 1.2 V, depending on the layer, so only the mean of many is a prediction. A state's shares are as the DFT code divides it among the atoms, and another division would give other shares.", "zero_of_the_shifts": "The blank only adds HfO₂ to HfO₂, which should shift nothing, yet its vacuum step lies 0.26 ± 0.05 V from that of the stack with no layer, for an unknown cause. So the zero of these shifts is unsure by about that much, and those from the blank were mostly more negative than the measured ones.", "threshold_shift_of_all_cells_V": {"mean": -0.292, "standard_error": 0.066, "cells": 126, "mean_from_the_stack_with_no_layer": -0.022}, "r2SCAN": {"vacuum_step_hafnia_less_silica_eV": -1.756, "slab_gap_eV": 3.93, "highest_filled_state_shares": {"O": 0.82, "Si": 0.02, "Hf": 0.01, "Sc": 0.02, "Bi": 0.13}, "lowest_empty_state_shares": {"O": 0.23, "Si": 0.0, "Hf": 0.1, "Sc": 0.66, "Bi": 0.01}, "threshold_shift_V": 0.46, "largest_force_left_eV_per_angstrom": 0.051, "dopants": {"Bi": {"effective_coordination_number": 3.88, "oxygen_bond_angstrom": 2.208, "share_of_its_oxygens_on_Si": 0.43, "share_of_its_oxygens_on_Hf": 0.29}, "Sc": {"effective_coordination_number": 4.88, "oxygen_bond_angstrom": 2.074, "share_of_its_oxygens_on_Si": 0.35, "share_of_its_oxygens_on_Hf": 0.73}}, "Si_O_Si_bridges": 42, "oxygens_on_one_Si": 12, "O_O_bonds": 0}, "structure_from_the_learned_potentials": {"cell_angstrom": [10.5, 10.5, 29.0], "elements": "O O Si O O O O Si O O O Si O O O Si O Si Si O O O O O O O Si O Si Si O O O Si O O Si O Si O Si O O O O Si O O Si O Si O O O O Si O O Si O O Si Si O O Si Si O Si Si O O O O Hf O O O O O O O O O Hf Hf O Hf Hf O O Hf O Hf O O O Hf O Hf Hf O O O O O O Hf Hf O O O Hf Hf O O Hf O Hf O O Hf O O O Hf O O O O Hf Hf O Hf O O O Hf O O O O Hf Hf Sc Sc O O O O Sc O Sc O O O O Sc Bi Sc O O O Bi", "tags": "10001001100001100100101100100110101011111001100111110011100001001111001122121112221222121112211211212121222122111212121122221221111222112111212111111111111111111111", "positions_angstrom": [[6.489, 9.071, 9.984], [10.329, 9.98, 5.549], [3.38, 1.358, 6.252], [6.757, 5.049, 8.446], [0.544, 9.459, 10.196], [6.169, 8.656, 5.748], [4.841, 9.188, 7.931], [4.282, 8.871, 12.167], [5.998, 0.718, 14.942], [3.032, 5.545, 5.323], [8.821, 7.913, 5.625], [7.364, 7.682, 6.292], [7.902, 3.769, 6.477], [8.662, 7.457, 10.192], [2.881, 2.287, 10.305], [0.332, 0.782, 6.367], [10.494, 8.426, 7.657], [4.092, 2.098, 9.268], [10.331, 9.633, 8.746], [9.469, 2.91, 8.473], [9.145, 4.845, 10.543], [4.723, 3.605, 9.073], [5.29, 5.817, 10.482], [5.079, 0.84, 9.668], [10.488, 4.592, 6.769], [1.016, 7.548, 5.358], [10.095, 3.774, 9.764], [3.54, 8.05, 5.986], [9.413, 3.357, 6.912], [5.783, 6.136, 12.001], [2.028, 3.155, 12.695], [0.295, 0.471, 7.97], [0.245, 2.708, 10.786], [10.304, 8.426, 6.027], [5.057, 7.465, 12.507], [1.853, 0.997, 5.931], [0.326, 10.147, 11.666], [7.39, 6.269, 12.041], [5.14, 0.895, 13.57], [7.733, 3.288, 13.332], [1.708, 2.283, 11.406], [9.912, 2.078, 6.045], [6.963, 6.157, 5.988], [6.632, 3.645, 10.866], [0.846, 4.68, 9.236], [3.625, 4.202, 6.09], [1.872, 6.428, 7.489], [2.975, 8.961, 13.038], [7.828, 8.505, 9.293], [4.035, 9.076, 10.56], [5.883, 4.515, 9.707], [1.506, 0.728, 11.869], [3.558, 1.579, 7.859], [3.666, 2.724, 5.4], [5.434, 2.191, 12.68], [5.076, 9.706, 9.475], [5.308, 10.07, 12.669], [4.324, 0.111, 5.785], [2.386, 6.914, 6.005], [5.187, 4.408, 6.457], [7.48, 7.823, 7.891], [8.848, 6.272, 11.309], [4.714, 9.126, 6.329], [2.556, 3.998, 7.313], [9.344, 0.281, 11.927], [1.226, 5.368, 15.867], [6.408, 3.473, 12.489], [3.673, 1.14, 14.291], [6.7, 4.818, 6.834], [1.29, 4.928, 7.725], [9.882, 6.703, 12.437], [8.75, 9.799, 9.033], [6.366, 5.727, 23.612], [1.116, 8.481, 21.852], [4.513, 1.236, 16.372], [1.108, 5.753, 21.66], [9.968, 7.077, 19.156], [8.298, 9.73, 17.676], [1.049, 1.149, 14.807], [4.62, 8.483, 21.84], [4.618, 0.508, 21.655], [6.366, 0.477, 23.608], [0.103, 6.341, 16.515], [2.864, 5.728, 23.606], [9.869, 9.601, 22.149], [8.114, 1.764, 23.244], [2.931, 4.481, 20.017], [8.115, 7.013, 23.242], [1.084, 0.099, 19.287], [1.033, 9.093, 17.933], [0.888, 1.877, 18.388], [4.616, 1.766, 23.238], [4.615, 3.231, 21.849], [4.712, 0.19, 19.464], [6.166, 2.547, 16.756], [9.866, 8.166, 23.677], [4.373, 8.874, 18.552], [8.002, 0.331, 19.497], [6.364, 8.168, 23.664], [4.513, 5.937, 19.573], [4.616, 7.018, 23.233], [6.304, 1.64, 19.731], [6.364, 2.918, 23.673], [6.423, 4.584, 20.042], [1.112, 3.229, 21.849], [9.863, 5.724, 23.612], [8.122, 8.478, 21.851], [9.698, 8.064, 17.164], [9.861, 4.348, 22.142], [9.862, 2.916, 23.669], [4.964, 7.172, 16.768], [9.807, 4.665, 20.084], [8.192, 5.948, 19.414], [2.862, 4.349, 22.142], [9.816, 10.052, 20.013], [2.869, 8.167, 23.663], [2.913, 8.172, 17.155], [9.869, 0.475, 23.621], [9.963, 3.225, 17.568], [3.516, 3.145, 16.167], [2.863, 2.917, 23.669], [2.869, 9.6, 22.138], [8.121, 0.502, 21.664], [4.617, 5.753, 21.656], [8.258, 4.454, 18.03], [1.114, 1.764, 23.241], [2.87, 0.476, 23.606], [1.402, 5.614, 14.291], [2.754, 6.883, 18.995], [7.937, 7.165, 17.637], [6.674, 3.208, 18.55], [6.366, 4.349, 22.143], [8.112, 3.224, 21.849], [1.113, 7.015, 23.241], [8.441, 1.931, 18.365], [8.558, 0.405, 14.586], [8.113, 5.752, 21.66], [1.011, 5.85, 19.587], [3.365, 10.026, 16.349], [1.047, 4.467, 18.196], [1.111, 0.506, 21.66], [2.822, 10.101, 20.071], [6.372, 9.6, 22.138], [6.28, 8.412, 17.934], [2.153, 2.716, 14.59], [7.613, 0.986, 16.33], [6.482, 9.562, 19.939], [4.777, 4.55, 18.08], [1.781, 8.23, 15.455], [5.518, 4.818, 12.963], [2.748, 3.337, 18.23], [6.238, 6.997, 19.443], [2.169, 9.998, 14.538], [0.787, 3.774, 15.905], [9.424, 8.276, 15.163], [0.355, 9.17, 13.006], [3.797, 1.61, 18.358], [0.479, 7.327, 14.024], [9.535, 2.174, 13.847], [4.517, 5.22, 16.246], [5.914, 0.044, 17.507], [2.698, 5.817, 16.517], [9.04, 2.458, 15.969], [8.536, 9.237, 13.353]]}, "structure_after_r2SCAN": {"cell_angstrom": [10.5, 10.5, 29.0], "elements": "O O Si O O O O Si O O O Si O O O Si O Si Si O O O O O O O Si O Si Si O O O Si O O Si O Si O Si O O O O Si O O Si O Si O O O O Si O O Si O O Si Si O O Si Si O Si Si O O O O Hf O O O O O O O O O Hf Hf O Hf Hf O O Hf O Hf O O O Hf O Hf Hf O O O O O O Hf Hf O O O Hf Hf O O Hf O Hf O O Hf O O O Hf O O O O Hf Hf O Hf O O O Hf O O O O Hf Hf Sc Sc O O O O Sc O Sc O O O O Sc Bi Sc O O O Bi", "tags": "10001001100001100100101100100110101011111001100111110011100001001111001122121112221222121112211211212121222122111212121122221221111222112111212111111111111111111111", "positions_angstrom": [[6.486, 9.083, 9.985], [10.329, 9.98, 5.549], [3.38, 1.358, 6.252], [6.757, 5.049, 8.446], [0.562, 9.413, 10.172], [6.169, 8.656, 5.748], [4.841, 9.188, 7.931], [4.234, 8.792, 12.09], [5.937, 0.615, 14.795], [3.032, 5.545, 5.323], [8.821, 7.913, 5.625], [7.364, 7.682, 6.292], [7.902, 3.769, 6.477], [8.618, 7.448, 10.185], [2.853, 2.269, 10.254], [0.332, 0.782, 6.367], [10.494, 8.426, 7.657], [4.094, 2.093, 9.262], [10.331, 9.633, 8.746], [9.469, 2.91, 8.473], [9.106, 4.82, 10.502], [4.723, 3.605, 9.073], [5.272, 5.797, 10.475], [5.056, 0.823, 9.681], [10.488, 4.592, 6.769], [1.016, 7.548, 5.358], [10.091, 3.766, 9.752], [3.54, 8.05, 5.986], [9.413, 3.357, 6.912], [5.758, 6.091, 11.996], [2.046, 3.134, 12.625], [0.295, 0.471, 7.97], [0.222, 2.687, 10.77], [10.304, 8.426, 6.027], [5.035, 7.42, 12.5], [1.853, 0.997, 5.931], [0.32, 10.115, 11.628], [7.363, 6.222, 12.033], [5.07, 0.827, 13.439], [7.638, 3.179, 13.343], [1.691, 2.257, 11.355], [9.912, 2.078, 6.045], [6.963, 6.157, 5.988], [6.628, 3.633, 10.855], [0.844, 4.673, 9.236], [3.625, 4.202, 6.09], [1.872, 6.428, 7.489], [2.91, 8.871, 12.93], [7.816, 8.515, 9.285], [4.007, 8.985, 10.484], [5.884, 4.508, 9.697], [1.493, 0.704, 11.828], [3.558, 1.579, 7.859], [3.666, 2.724, 5.4], [5.346, 2.15, 12.582], [5.066, 9.691, 9.468], [5.248, 10.012, 12.54], [4.324, 0.111, 5.785], [2.386, 6.914, 6.005], [5.187, 4.408, 6.457], [7.48, 7.823, 7.891], [8.803, 6.237, 11.263], [4.714, 9.126, 6.329], [2.556, 3.998, 7.313], [9.33, 0.231, 11.85], [1.158, 5.24, 15.76], [6.352, 3.416, 12.46], [3.604, 1.04, 14.166], [6.7, 4.818, 6.834], [1.29, 4.928, 7.725], [9.852, 6.663, 12.368], [8.752, 9.799, 9.034], [6.283, 5.573, 23.422], [1.032, 8.327, 21.661], [4.446, 1.103, 16.226], [1.024, 5.599, 21.47], [9.87, 6.94, 19.022], [8.236, 9.619, 17.494], [0.984, 1.057, 14.721], [4.536, 8.328, 21.65], [4.535, 0.353, 21.465], [6.283, 0.322, 23.417], [0.062, 6.234, 16.419], [2.78, 5.574, 23.416], [9.785, 9.446, 21.959], [8.031, 1.61, 23.054], [2.86, 4.339, 19.835], [8.031, 6.858, 23.052], [1.004, -0.034, 19.119], [0.956, 8.956, 17.775], [0.82, 1.751, 18.239], [4.532, 1.611, 23.048], [4.531, 3.077, 21.659], [4.632, 0.039, 19.281], [6.098, 2.403, 16.607], [9.782, 8.011, 23.486], [4.308, 8.7, 18.409], [7.929, 0.184, 19.32], [6.28, 8.014, 23.473], [4.436, 5.8, 19.39], [4.532, 6.863, 23.043], [6.222, 1.475, 19.555], [6.28, 2.764, 23.483], [6.329, 4.44, 19.871], [1.028, 3.074, 21.658], [9.78, 5.569, 23.422], [8.038, 8.323, 21.661], [9.63, 7.96, 17.019], [9.778, 4.193, 21.952], [9.779, 2.762, 23.479], [4.897, 7.032, 16.591], [9.729, 4.487, 19.879], [8.098, 5.811, 19.223], [2.779, 4.195, 21.952], [9.74, 9.895, 19.834], [2.786, 8.013, 23.473], [2.857, 8.022, 17.011], [9.786, 0.321, 23.431], [9.885, 3.106, 17.461], [3.461, 3.035, 16.022], [2.78, 2.763, 23.479], [2.785, 9.446, 21.948], [8.038, 0.348, 21.474], [4.534, 5.598, 21.466], [8.147, 4.331, 17.845], [1.031, 1.61, 23.051], [2.787, 0.322, 23.415], [1.345, 5.494, 14.188], [2.66, 6.743, 18.835], [7.868, 7.043, 17.47], [6.589, 3.06, 18.394], [6.282, 4.195, 21.953], [8.029, 3.07, 21.659], [1.029, 6.86, 23.05], [8.375, 1.822, 18.263], [8.519, 0.294, 14.468], [8.03, 5.598, 21.47], [0.92, 5.722, 19.407], [3.292, 9.907, 16.228], [0.99, 4.346, 18.02], [1.028, 0.352, 21.47], [2.739, 9.953, 19.883], [6.289, 9.446, 21.948], [6.201, 8.265, 17.751], [2.081, 2.629, 14.49], [7.548, 0.858, 16.176], [6.41, 9.41, 19.758], [4.714, 4.421, 17.906], [1.751, 8.108, 15.318], [5.484, 4.773, 12.96], [2.69, 3.218, 18.056], [6.161, 6.846, 19.26], [2.104, 9.912, 14.437], [0.694, 3.651, 15.771], [9.383, 8.159, 15.029], [0.335, 9.128, 12.953], [3.73, 1.488, 18.202], [0.486, 7.234, 13.911], [9.477, 2.078, 13.762], [4.452, 5.07, 16.057], [5.824, -0.11, 17.342], [2.645, 5.671, 16.383], [8.967, 2.335, 15.865], [8.52, 9.131, 13.226]]}, "run_times": ["melt and quench of 2 cells with the learned potential PET-MAD, 64 runs (164 atoms): 3,296 to 5,388 s each on 4 vCPUs (AMD EPYC).", "r²SCAN relaxation, 126 runs (164 atoms): 92 to 1,962 s each on 16 vCPUs (AMD EPYC, Intel Xeon).", "HSE06 single point, 4 runs (164 atoms): 405 to 858 s each on 16 vCPUs (AMD EPYC, Intel Xeon)."]}